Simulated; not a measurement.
{"defect": "a vacancy of O", "passivant": "F", "place": "5.1 Å into the amorphous Al₂O₃ from interface 2, amorphous InGaZnO₄ over amorphous Al₂O₃", "stack": "amorphous Al₂O₃ on amorphous InGaZnO₄", "series": ["the passivants of one O vacancy (at O234, a vacancy of O) in a stack of amorphous Al₂O₃ on amorphous InGaZnO₄, by the passivant", "F at the O vacancy of amorphous Al₂O₃ in a stack of amorphous Al₂O₃ on amorphous InGaZnO₄, by its depth at interface 2, amorphous InGaZnO₄ over amorphous Al₂O₃"], "model": "The clean cell has 270 atoms and is 11.0 × 11.0 Å in the plane. It repeats 14 Å of amorphous InGaZnO₄ and 11 Å of amorphous Al₂O₃, with no vacuum. The periodic stack has 14 Å of amorphous InGaZnO₄ and 11 Å of amorphous Al₂O₃, with two abrupt interfaces and no hydrogen. Both glasses were melted and quenched together, with walls to keep their cations from mixing, on the learned potential NEP89, and then annealed on the learned potential PET-MAD, while a restraint kept the layers from polarising along the normal. This one was chosen from 8 that r²SCAN relaxed, by their energies, gaps, built-in fields and odd coordinations. r²SCAN aged it by keeping whichever of 630 local disturbances lowered it, and relaxed its atoms and its period at a fixed area. The disorder of so small a cell leaves a built-in field of about 0.4 V/nm in the amorphous InGaZnO₄, in r²SCAN. It is one model of many possible local structures.", "method": "Plane-wave PAW DFT in our DFT code, with waves that fade out about a cutoff of 510 eV and end at 561, the one k-point (¼, ¼, ¼) and 0.01 eV of Gaussian smearing. The meta-GGA r²SCAN and the screened hybrid HSE06 each relaxed all the atoms, at a fixed lattice. The learned potential PET-MAD, which knows no charge, relaxed 50 starts of the bare defect and 48 with the passivant, and proposed their forms. Rough neutral single points, and then the relaxed states' orbitals, suggested which charges could be stable with the Fermi level between about 0.1 and 4.2 eV on HSE06's scale below. No charge past ±4 was tried, nor past ±2 in a cell that differs from the clean one only by an O atom or an added H. r²SCAN relaxed the likeliest forms, and any that were built by rule, with the charge +2, +1 or 0 when bare and +1 or 0 with the passivant. In each charge that the bare defect or the passivated one held, it also relaxed any new form among the lowest two that another learned potential found from those forms and 32 or more distortions. For the bare and the passivated defect that search had two rounds, whose starts and forms are counted together, repeats included. The second had more and other distortions, and handed up to twice as many forms to r²SCAN. In the end, in the model of the images, one Gaussian and its dipole were replaced, unless that gave a lower energy, by three Gaussian charges of either sign, at the defect's centre and 4 Å above and below it, which add up to its own and are fitted to the far atoms' potential. The forms were then ranked again. HSE06 relaxed the lowest of them, and further starts. Each charge's lowest state was then solved again with a free spin and a search for lower electronic states. A charge counts only if it stays at the defect, and its periodic images are removed by this study's own solution of Komsa and Pasquarello's model for layered dielectrics. The single points are only of the charges that HSE06 holds. So small a cell can't show a shallow level. A layer's band edges are calculated apart, in the same functional on a k-mesh, and lined up by the potential at its inner atoms. They are the bulk material's, and lack a thin layer's confinement, though a monolayer's are those of the lone sheet. A crystal's have r²SCAN's shift from spin–orbit coupling, which nothing else has, and a glass's lie in the tails of its bands. No energy has vibrations or temperature.", "known_errors": "Against 10 measured activation energies of H₂'s reaction with dangling bonds and of the H's loss, with zero-point terms, HSE06 was 0.35 eV off on average (16% of their size). That missed our marks, but beat predicting no change between like cases. The others' mean misses were: HISS 0.36 eV (17%), r²SCAN 0.39 eV (18%). At the Si and Ge of a channel, its barriers counted from H₂ in the gas were on average 0.33 eV too low (21%), and its energies to free an H atom 0.48 eV too high (18%). Some of the measured barriers count from H₂ dissolved in the oxide, which could move that first error by 0.1 eV (6%) either way. Those are all in Si, SiGe, SiC or SiO₂, and no other material's, passivant's or step's energy was checked. r²SCAN's anharmonic X–H stretches were on average 2.6% from 12 measured ones, some of them on free surfaces. That failed our check, as it did no better between like cases than predicting no change. Against 10 measured levels of dangling bonds at Si and SiC under SiO₂, HSE06 was 0.58 eV off on average (28% of the gap). That failed our check, as it did no better between like cases than predicting no change. On Si its +1/0 levels were on average 0.31 eV too low (28%), and its 0/−1 levels 0.13 eV too high (12%). On SiC those of a C adatom over a second-layer C, which may not be the measured centre, were 2.01 eV too high (62%). Against 46 measured levels of main-group defects in bulk crystals, placed in the middle of such stacks' channels, HSE06 gave a value for 43, and was 0.13 eV off on average (7% of the gap). That missed our marks, but beat predicting no change between like cases. Against 24 measured levels of transition metals placed likewise, HSE06 was 0.18 eV off on average (13% of the gap). That passed our check. Against 9 measured levels in insulators, which are less surely assigned, HSE06 gave a value for 7, and was 0.54 eV off on average (8% of the insulator's calculated gap), mostly too low. That missed our marks, but beat predicting no change between like cases. Against 36 measured valence offsets at insulators, HSE06 was 0.73 eV off on average (36% of their size), mostly too low. That missed our marks, but beat predicting no change between like cases. HSE06's isotropic hyperfine couplings were a median of 22% from 9 measured ones. That missed our marks, but beat predicting no change between like cases. This stack's HSE06 barrier for holes from amorphous InGaZnO₄ into amorphous Al₂O₃, as a mean over its interfaces, is 1.21 eV (127%) under one laboratory's measurement, and has the opposite sign, so which side's band edge is the higher is probably wrong here. A 4×4 k-mesh moved r²SCAN's formation energies of seven defects by up to 0.03 eV (about 1%) in a stack on Si that is 12 Å wide, and a Si vacancy's by 0.18 eV (about 5%) in one of 11 Å. The search for forms had one round unless the method says two, and it can miss a lower one, above all in a glass. After one round, a harder search put some charge over 0.1 eV lower in r²SCAN in 18 of 70 random defects, by 0.55 eV on average (19% of those formation energies) and up to 1.3. After two, a third round did so in 8 of 50 others, by 0.47 eV on average (23% of those formation energies) and up to 1.0. A state with fewer than two unpaired electrons had our DFT code's light search for lower electronic states, and its standard one lowered none of 180 such states. In 139 defects, VASP's r²SCAN levels on the same structures differed by 0.02 eV on average (0.8% of the first layer's HSE06 gap). In 73 cases drawn at random, a wider search from another seed found a passivated form over 0.1 eV lower in r²SCAN for 21, by up to 3.44 eV (74% of its binding energy). In 69 cases, VASP's r²SCAN binding energy on the same structures differed by 0.03 eV on average (0.5%).", "notes": ["The lone interstitial: In HSE06's charge −1 it brings the new bonds In21–O72, In39–O117, Al150–F271, Al154–O199, Al162–O239 and Al183–F271.", "In HSE06 the valence band of amorphous Al₂O₃ reaches into the gap of amorphous InGaZnO₄, to 0.31 eV, so a level or a Fermi level under that lies in that band.", "Bare: In r²SCAN charge +2 lies 0.22 eV lower, by its relaxation alone, once the defect has moved to a site nearby, which isn't counted here.", "Bare: In HSE06's charge +2 the stack has rebonded well beyond the defect, and an atom over 5 Å away has moved by over 1 Å. Its energy and levels include that rearrangement.", "Bare: No vacancy was annealed. An ionic glass can close up around an ionised one, so charge +2 may reach lower forms, which would raise its levels. In two bulk cells of amorphous IGZO, anneals gained 0.5 to 0.9 eV, though much of that may have been the glass's own ageing.", "Bare: The defect may have further levels in its own layer's wider gap, since a charge whose orbital lies in the bands of amorphous InGaZnO₄ can't be kept on it here.", "Bare: At a level outside the gap of amorphous InGaZnO₄, one of the two charges would in time give its carrier to those bands. It stays at the defect here, since this thin cell's gap is wider or its own atoms hold it.", "With the passivant: In charge +1 the atoms ended in different forms in HSE06 and r²SCAN, so part of their difference is one of structure.", "With the passivant: Other charges were tried only in r²SCAN, which gave none that HSE06 took up. This cell can't show a shallow level.", "With the passivant: The defect may have further levels in its own layer's wider gap, since a charge whose orbital lies in the bands of amorphous InGaZnO₄ can't be kept on it here.", "Bare: In a separate study of the same states, a cell of twice the area moved HSE06's level +2/+1 by -0.34 eV (13% of the gap). So the levels aren't converged to better than that."], "conventions": "Edges, levels and orbitals count from each functional's own valence edge of amorphous InGaZnO₄, where that layer comes nearest to the bare defect, though a lone interstitial inside that layer counts from the edge at its own place. A built-in field makes that edge vary with depth, which moves any energy that changes the charge. A binding energy is what it takes to remove the passivant, and a reaction energy is negative where passivation gives energy off. An energy at an edge or at mid-gap has the Fermi level there in amorphous InGaZnO₄, and each defect in its lowest held charge. Atoms keep their numbers in the clean stack, added ones follow those, and z runs across the layers. Each near atom is at its periodic image nearest the defect, so a bond may cross the cell's edge. An IAO charge is an atom's charge in our DFT code's intrinsic atomic orbitals.", "band_edges_eV": {"HSE06": {"amorphous InGaZnO₄": {"valence": 0.0, "conduction": 2.62}, "amorphous Al₂O₃": {"valence": 0.31, "conduction": 5.75}}, "HISS": {"amorphous InGaZnO₄": {"valence": 0.0, "conduction": 3.55}, "amorphous Al₂O₃": {"valence": 0.25, "conduction": 6.76}}, "TASK": {"amorphous InGaZnO₄": {"valence": 0.0, "conduction": 2.47}, "amorphous Al₂O₃": {"valence": 0.22, "conduction": 6.34}}, "r²SCAN": {"amorphous InGaZnO₄": {"valence": 0.0, "conduction": 1.51}, "amorphous Al₂O₃": {"valence": 0.28, "conduction": 4.66}}}, "binding_energy_eV": {"against a free F atom": {"with both in charge +1": {"HSE06": 6.69, "HISS": 6.9, "r²SCAN": 6.92}, "at mid-gap": {"r²SCAN": 3.79}, "at the conduction edge": {"HSE06": 4.59, "HISS": 5.07, "r²SCAN": 4.55}}}, "effect on the gap of amorphous InGaZnO₄": {"bare, it has the charge +2 across the gap, as a fixed charge or an ionised donor; with the passivant, it has the charge +1 across the gap, as a fixed charge or an ionised donor": ["HSE06", "HISS", "r²SCAN"]}, "lowest_held_charges_as_the_Fermi_level_rises_through_that_gap": {"bare": {"HSE06": ["+2"], "HISS": ["+2"], "TASK": ["+2"], "r²SCAN": ["+2"]}, "passivated": {"HSE06": ["+1"], "HISS": ["+1"], "r²SCAN": ["+1"]}}, "charge_transition_levels_eV": {"bare": {"+2/0": {"HISS": 4.57, "TASK": 3.41, "r²SCAN": 3.07}, "+1/0, which are never the lowest together in HSE06": {"HSE06": 3.06, "HISS": 3.75, "TASK": 2.44, "r²SCAN": 2.24}}, "passivated": "No deep level was found."}, "agreement_of_the_functionals": {"spread_of_the_binding_energy_at_mid-gap": "0.51 eV, or 16% of HSE06's binding energy", "all_give_the_reaction_with_the_elements_one_sign": true, "all_give_one_effect_on_the_gap": true}, "bare_at_mid-gap_in_HSE06": [{"charge": "+2", "net_spin_moment_mu_B": 0, "atoms": [{"atom": "Al167", "bonds_angstrom": {"O213": 1.77, "O220": 1.773, "O201": 1.802, "O270": 1.853}, "bond_angles_degrees": [96.7, 100.4, 112.1, 114.7, 114.8, 119.0], "iao_charge": 1.35, "iao_charge_in_the_clean_stack": 1.38}, {"atom": "Al158", "bonds_angstrom": {"O236": 1.709, "O267": 1.757, "O201": 1.848, "O249": 1.859}, "bond_angles_degrees": [98.3, 103.6, 104.8, 106.3, 122.7, 122.9], "iao_charge": 1.34, "iao_charge_in_the_clean_stack": 1.36}, {"atom": "Al150", "bonds_angstrom": {"O236": 1.764, "O233": 1.862, "O219": 1.874, "O270": 1.882, "O199": 1.898}, "iao_charge": 1.25, "iao_charge_in_the_clean_stack": 1.27}, {"atom": "Ga9", "bonds_angstrom": {"O93": 1.837, "O128": 1.837, "O92": 1.928, "O97": 1.965}, "bond_angles_degrees": [82.7, 96.9, 98.8, 102.2, 118.0, 158.9], "iao_charge": 1.09, "iao_charge_in_the_clean_stack": 1.07}, {"atom": "O89", "bonds_angstrom": {"Al160": 1.774, "Ga5": 1.956, "Al143": 1.997}, "bond_angles_degrees": [98.9, 120.0, 135.8], "iao_charge": -0.84, "iao_charge_in_the_clean_stack": -0.79}, {"atom": "In27", "bonds_angstrom": {"O257": 2.063, "O118": 2.097, "O116": 2.137, "O252": 2.231, "O198": 2.345}, "iao_charge": 1.26, "iao_charge_in_the_clean_stack": 1.25}, {"atom": "O69", "bonds_angstrom": {"Al170": 1.776, "Al148": 1.812, "In26": 2.295}, "bond_angles_degrees": [89.0, 107.4, 148.6], "iao_charge": -0.87, "iao_charge_in_the_clean_stack": -0.86}, {"atom": "O79", "bonds_angstrom": {"Al154": 1.73, "Al161": 1.791, "Al156": 1.9}, "bond_angles_degrees": [97.0, 129.6, 132.8], "iao_charge": -0.9, "iao_charge_in_the_clean_stack": -0.87}], "distances_across_the_defect_angstrom": {"Al167–Al150": 2.89, "Al158–Al150": 2.89, "Al167–Al158": 3.15}, "new_bonds_angstrom": {"In27–O252": 2.23, "O69–Al148": 1.81, "O73–Al151": 1.88, "O82–Al176": 2.02, "O86–Al185": 2.11, "O94–Al152": 1.84, "O139–Al141": 1.91, "Al146–O213": 2.04, "Al158–O201": 1.85, "Al167–O270": 1.85, "Al187–O249": 1.92}, "broken_bonds_angstrom": {"Ga9–O89": 2.82, "In27–O69": 2.64, "O79–Al174": 2.68, "O82–Al149": 2.72, "O94–Al148": 3.34, "O98–Al154": 2.72, "Al141–O219": 2.72, "Al148–O214": 2.62, "Al151–O236": 2.83, "Al152–O201": 3.31, "Al157–O270": 2.58, "Al161–O255": 2.47, "Al168–O250": 2.53, "Al184–O200": 2.58}, "largest_move_of_a_host_atom_angstrom": {"within 5 Å": 1.13, "beyond": 1.21}, "included_correction_for_periodic_images_eV": 0.42}], "passivated_in_HSE06": [{"charge": "+1", "net_spin_moment_mu_B": 0, "atoms": [{"atom": "F271", "bonds_angstrom": {"Al167": 1.747, "Al150": 1.756}, "bond_angles_degrees": [145.5], "iao_charge": -0.48}, {"atom": "O82", "bonds_angstrom": {"Al172": 1.88, "Al153": 1.981, "Al171": 2.019, "Al176": 2.056}, "bond_angles_degrees": [88.2, 91.5, 93.0, 94.4, 97.7, 174.4], "iao_charge": -0.87, "iao_charge_in_the_clean_stack": -0.87}, {"atom": "Al149", "bonds_angstrom": {"O105": 1.73, "O204": 1.758, "O130": 1.765, "O134": 1.784}, "bond_angles_degrees": [91.6, 98.7, 107.1, 115.2, 119.2, 123.7], "iao_charge": 1.31, "iao_charge_in_the_clean_stack": 1.29}, {"atom": "Al141", "bonds_angstrom": {"O111": 1.807, "O211": 1.859, "O233": 1.885, "O108": 1.887, "O139": 2.029}, "iao_charge": 1.31, "iao_charge_in_the_clean_stack": 1.31}, {"atom": "O219", "bonds_angstrom": {"Al159": 1.822, "Al145": 1.91, "Al150": 1.925}, "bond_angles_degrees": [92.7, 95.1, 131.1], "iao_charge": -0.89, "iao_charge_in_the_clean_stack": -0.88}, {"atom": "Al184", "bonds_angstrom": {"O137": 1.815, "O221": 1.832, "O250": 1.881, "O61": 1.893, "O211": 1.916}, "iao_charge": 1.33, "iao_charge_in_the_clean_stack": 1.3}, {"atom": "O200", "bonds_angstrom": {"Al186": 1.785, "Al190": 1.874, "Al188": 1.916, "Al167": 2.016}, "bond_angles_degrees": [85.7, 91.3, 96.1, 97.1, 122.0, 140.6], "iao_charge": -0.88, "iao_charge_in_the_clean_stack": -0.87}], "new_bonds_angstrom": {"O82–Al176": 2.06, "O86–Al185": 2.0, "O139–Al141": 2.03, "Al146–O213": 2.12, "Al150–F271": 1.76, "Al158–O208": 2.0, "Al167–O200": 2.02, "Al167–F271": 1.75, "Al187–O249": 2.11}, "broken_bonds_angstrom": {"O82–Al149": 2.65, "Al141–O219": 2.39, "Al184–O200": 2.61}, "largest_move_of_a_host_atom_angstrom": {"within 5 Å": 0.67, "beyond": 0.34}, "included_correction_for_periodic_images_eV": 0.09, "near_atoms_angstrom": {"F271": [0.0, 0.0, 0.0], "Al167": [1.58, 0.32, -0.66], "Al150": [-1.72, -0.07, -0.33], "O201": [2.15, 0.34, 1.0], "O236": [-1.77, -1.2, 1.21], "O270": [-1.46, -1.55, -1.44], "O220": [1.13, 1.87, -1.36], "O199": [-1.65, 1.49, -1.47], "Al158": [-0.88, -0.54, 2.55], "O219": [-2.34, 1.34, 0.81], "O213": [1.99, -1.01, -1.81], "O267": [0.81, -0.93, 2.95], "Al183": [-0.27, 2.15, -2.36], "O249": [-0.97, 1.23, 2.95], "O196": [0.79, -3.2, -0.84], "Al159": [-1.45, 2.72, 1.6], "Al174": [-0.94, -3.24, -1.02], "O233": [-3.55, -0.64, -0.49], "O200": [3.42, 1.0, -1.16], "Al145": [-2.98, 2.45, -0.61], "Al190": [3.71, 1.15, 0.69], "Al188": [2.74, 2.77, -1.44], "Al186": [3.91, -0.45, -2.08], "Al141": [-4.48, 0.29, 0.86], "O111": [4.8, -0.28, 0.73], "O139": [-4.4, -1.52, 1.78], "O211": [-4.69, 1.79, -0.21], "O108": [-4.3, 0.97, 2.62], "O137": [-3.77, 2.94, -2.16], "O250": [-5.4, 0.22, -2.28], "O221": [4.42, 3.43, -1.98], "Al171": [1.72, 4.55, -3.44], "Al184": [-5.35, 2.08, -1.99], "O61": [5.18, 1.98, -3.82], "Al172": [4.29, 3.5, -4.0], "Al176": [3.99, 5.3, -1.65], "O134": [1.37, 4.84, -5.27], "O82": [3.61, 5.23, -3.67], "O204": [3.9, 3.62, -5.76], "Al153": [5.38, -4.95, -3.98], "Al149": [2.88, 4.98, -6.21], "O105": [3.46, -4.41, -6.43], "O130": [2.83, 4.71, -7.95]}}], "higher_forms_with_the_passivant": {"charge +1": {"HSE06": [{"eV_higher": 0.05, "net_spin_moment_mu_B": 0, "new_bonds_angstrom": {"O82–Al176": 2.07, "Al150–F271": 1.87, "Al158–F271": 1.94, "Al167–O200": 1.99, "Al167–F271": 1.92}, "broken_bonds_angstrom": {"O82–Al149": 2.65, "Al184–O200": 2.65}}], "r²SCAN": [{"eV_higher": 0.6, "net_spin_moment_mu_B": 0, "new_bonds_angstrom": {"O82–Al176": 2.05, "O139–Al141": 1.9, "Al146–O213": 2.14, "Al150–F271": 1.76, "Al151–O270": 2.12, "Al158–O201": 1.88, "Al167–O200": 1.89, "Al167–F271": 1.74, "Al190–O211": 1.82, "Al192–O216": 2.1}, "broken_bonds_angstrom": {"O82–Al149": 2.7, "O139–Al142": 2.89, "Al141–O219": 2.36, "Al145–O211": 2.63, "Al184–O200": 2.67, "Al188–O229": 2.52, "Al190–O201": 3.0}}]}}, "charges_tried_and_not_held_with_the_passivant": {"r²SCAN": {"0": "an electron lay in the stack's own empty states, wholly or in part"}}, "run_times": ["r²SCAN relaxation in our DFT code, 37 runs (269 to 271 atoms): 67 to 740 s each on 16 vCPUs (AMD EPYC, Intel Xeon).", "search of the defect's forms with the learned potential PET-MAD, 6 runs (269 to 271 atoms): 194 to 638 s each on 16 vCPUs (AMD EPYC, Intel Xeon).", "r²SCAN single point with a search for lower states in our DFT code, 7 runs (269 to 271 atoms): 120 to 330 s each on 16 vCPUs (AMD EPYC, Intel Xeon).", "r²SCAN rough single points on the proposed forms in our DFT code, 14 runs (269 to 271 atoms): 34 to 241 s each on 16 vCPUs (AMD EPYC, Intel Xeon).", "relaxations with a learned potential, and not DFT, 10 runs (269 to 271 atoms): 8 to 20 s each on one shared H100.", "HSE06 relaxation in our DFT code, 2 runs (269 to 270 atoms): 19 to 22 s each on one H200.", "HSE06 single point with a search for lower states in our DFT code, 4 runs (269 to 270 atoms): 34 to 40 s each on one H200.", "HSE06 relaxation in our DFT code (269 atoms): 297 s on 32 vCPUs (AMD EPYC).", "HSE06 relaxation in our DFT code, 4 runs (269 to 271 atoms): 332 to 777 s each on 16 vCPUs (AMD EPYC, AMD EPYC 9755, Intel Xeon 6975P-C).", "HSE06 single point with a search for lower states in our DFT code, 2 runs (270 to 271 atoms): 622 to 1,864 s each on 32 vCPUs (AMD EPYC, AMD EPYC 9755).", "HISS single point with a search for lower states in our DFT code, 3 runs (269 atoms): 52 to 60 s each on one H200.", "HISS single point with a search for lower states in our DFT code (270 atoms): 63 s on one H100.", "TASK single point with a search for lower states in our DFT code, 4 runs (269 to 270 atoms): 129 to 216 s each on 16 vCPUs (AMD EPYC).", "HISS single point with a search for lower states in our DFT code (270 atoms): 2,144 s on 32 vCPUs (Intel Xeon)."]}